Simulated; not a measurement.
{"formula": "C9H8ClNO3", "space_group": "P-1", "property": "refractive index and optical absorption", "method": {"name": "r²SCAN+rVV10 by independent particles, moved to HSE06's gap, without excitons, local fields, phonons or spin–orbit coupling", "program": "dft", "known_error": "In our tests on three crystals of molecules or rare-gas atoms the refractive index was 6 to 9% too high, partly because their relaxed cells are denser than the measured ones."}, "notes": ["Local fields, which are strong in a molecule or a molecular ion, would lower the index most along its bonds, and can halve the birefringence, though they hardly changed a carbonate's.", "The onsets rest on HSE06's gap, which is too narrow in such crystals, and leave out excitons, which lower a real edge and so take back much of that error, or reverse it. In our two tests, that gap lay 0.3 and 0.4 eV above the measured edge of absorption.", "Coordinates of k are in the reciprocal axes of the conventional cell.", "The remaining notes are on the crystal's structure and ground state.", "In a crystal of molecules, the gap in r²SCAN+rVV10 was typically 35 to 45% narrower than by G₀W₀ in our tests."], "structure": {"cell": {"a": 6.787, "b": 7.27, "c": 10.597, "alpha": 98.09, "beta": 92.6, "gamma": 118.2}, "sites": [["C", "2i", 0.008, 0.137, 0.3167], ["C", "2i", 0.069, 0.2459, 0.443], ["C", "2i", 0.1331, 0.0484, 0.2624], ["C", "2i", 0.2568, 0.2671, 0.5165], ["C", "2i", 0.299, 0.521, 0.0893], ["C", "2i", 0.3221, 0.3771, 0.6506], ["C", "2i", 0.3218, 0.07, 0.3351], ["C", "2i", 0.3842, 0.1789, 0.4608], ["C", "2i", 0.3931, 0.737, 0.0524], ["H", "2i", 0.0313, 0.6878, 0.5152], ["H", "2i", 0.083, 0.9616, 0.1643], ["H", "2i", 0.141, 0.8827, 0.7387], ["H", "2i", 0.1581, 0.4927, 0.144], ["H", "2i", 0.2388, 0.4014, 0.0014], ["H", "2i", 0.3068, 0.9187, 0.9793], ["H", "2i", 0.4211, 0.0013, 0.2938], ["H", "2i", 0.4685, 0.803, 0.4827], ["O", "2i", 0.236, 0.7748, 0.0068], ["O", "2i", 0.4039, 0.1387, 0.9355], ["O", "2i", 0.467, 0.4987, 0.158], ["N", "2i", 0.4875, 0.3863, 0.7187], ["Cl", "2i", 0.1668, 0.4935, 0.7146]], "relaxed_in": "r²SCAN+rVV10", "starting_structure": "a measured one from the Crystallography Open Database"}, "values": {"refractive_index_at_long_wavelengths": 1.76, "electronic_permittivity": 3.1, "refractive_index_at_589_nm": 1.81, "refractive_index_at_589_nm_by_polarisation": {"at 45° from b": 1.55, "at 35° from a": 1.83, "at 41° from c": 2.02}, "birefringence_at_long_wavelengths": 0.396, "birefringence_at_589_nm": 0.468, "abbe_number": 19, "onset_of_direct_absorption_at_1_per_μm_eV": 4.25, "onset_above_band_gap_eV": 0.14, "onset_of_direct_absorption_at_10_per_μm_eV": 4.25, "direct_absorption_at_589_nm_per_μm": 0, "efficiency_of_an_ideal_solar_cell_0.5_μm_thick_by_direct_absorption_percent": 0.0}, "ground_state": {"method": "r²SCAN+rVV10", "program": "dft", "energy_above_hull_meV_per_atom": 342, "magnetic_order": "none"}, "notes_on_the_results": {"notes": ["Every transition is moved up by 0.89 eV, which makes the least direct gap 4.25 eV, as in HSE06. The band gap in HSE06 is 4.11 eV, and without phonons nothing is absorbed between the two.", "The transition across r²SCAN+rVV10's least direct gap, at the zone-boundary point k = (0.5, 0, −0.5), is allowed: its Kane energy 2|p|²/m is 1.29 eV, as a mean over polarisations.", "Some polarisation reaches 1 per μm at 4.25 eV, and at 5.00 eV all of them do, a spread of 0.75 eV. The first polarisation lies at 34° from c and the last at 46° from b, 47° apart. In between, the strongest absorption falls back to 1.5 per μm, at 4.89 eV.", "Up to 11 eV, the mean ε₂, smoothed by 0.1 eV, has 6 peaks, of which the lowest in energy and the most prominent are 3.8 at 4.4 eV, 2.3 at 6.3 eV, 2.1 at 6.9 eV and 2.3 at 7.8 eV."]}, "run_times": {"this_property": ["HSE06 single point with band energies (44 atoms, 18 k-points, bands at 8 k-points): 33 s on 16 vCPUs (Intel Xeon).", "r²SCAN+rVV10 single point with independent-particle optics (44 atoms, 48 k-points, 183 bands, k·p interpolation between the k-points): 40 s on 16 vCPUs (Intel Xeon).", "r²SCAN+rVV10 single point with independent-particle optics (44 atoms, 48 k-points, 1 k-point for the optics, 63 empty bands): 29 s on 16 vCPUs (Intel Xeon).", "Together these used 27 vCPU-minutes."]}}